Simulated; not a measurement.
{"formula": "NiRh2Se4", "space_group": "C2/m", "property": "optical response and colour of a metal", "method": {"name": "r²SCAN", "program": "dft", "known_error": "In our tests on 21 metals, its reflectance near 633 nm missed the measured one by 4 percentage points in the median, but by 19 to 28 in copper, TiN and AuAl₂, and in an earlier test by 38 in VN."}, "notes": ["The spectrum is that of independent particles, without local fields or spin–orbit coupling. The free electrons' damping isn't calculated, but taken as 0.1 eV. The transitions between bands are smeared by 0.1 eV, and their lifetimes, which would smooth peaks and dips, are left out.", "A reflectance is a flat surface's at normal incidence, and the colour is that of its mirror reflection in daylight. They and ε are means over polarisations. The film is free-standing and has that mean ε, and the sunlight is AM1.5G. The sphere is far smaller than the wavelength, and a value for a range is a mean over photon energy.", "These are the figures of the magnetic order that is given, and can change much with that order. The plasma energy and colour can be far off if the moments are false.", "The lowest plasmon is taken as the first energy at which ε₁ rises through zero with an ε₂ under 2, or under 5 if that zero is sharp. The strongest peak of energy loss can lie far higher. Over 8 eV ε₁ often grazes zero, so the plasmon can be many eV wide, and another zero could have counted. Its energy hasn't been tested against measurement.", "The remaining notes are on the crystal's structure and ground state.", "A real form can lie above another if it is made at high pressure or temperature. DFT can also misrank two forms, as r²SCAN puts rutile above anatase, and hcp Co above bcc.", "Without a U, r²SCAN can turn an insulating sulfide or selenide with moments into a metal, as r²SCAN did GaV₄S₈ in our tests, though most such metals had no gap in HSE06 either.", "r²SCAN can give a metal moments that are too large, or that the real one lacks, and can choose the wrong order."], "caution": "The crystal's structure or ground state is in some doubt; see the notes after the results.", "structure": {"cell": {"a": 12.594, "b": 3.683, "c": 6.402, "beta": 119.86}, "sites": [["Ni", "2a", 0, 0, 0], ["Rh", "4i", 0.2603, 0, 0.2732], ["Se", "4i", 0.1263, 0, 0.4543], ["Se", "4i", 0.3699, 0, 0.0309]], "relaxed_in": "r²SCAN", "starting_structure": "a measured one from the Crystallography Open Database"}, "values": {"unscreened_plasma_energy_of_free_electrons_eV": 1.3, "least_unscreened_plasma_energy_over_polarisations_eV": 1.16, "polarisation_of_plasmon_and_onset": "in the direction in which the crystal conducts best", "lowest_plasmon_eV": 21.4, "interband_onset_eV": null, "reflectance_percent": {"450 nm": 46, "550 nm": 49, "633 nm": 51, "650 nm": 51}, "permittivity_at_633_nm": {"ε1": 2.8, "ε2": 20}, "interband_ε2": {"0.5 eV": 46, "0.75 eV": 37, "1 eV": 32, "1.25 eV": 27, "1.5 eV": 24, "2 eV": 20, "3 eV": 12, "5 eV": 6.7}, "colour_CIELAB": {"L*": 76, "a*": -1, "b*": 4, "C*": 4}, "sunlight_absorbed_by_an_opaque_piece_percent": 48, "daylight_through_a_10_nm_film_percent": 25, "width_of_hyperbolic_range_eV": 0.0, "absorption_of_a_small_sphere_in_water_um2_per_um3": {"400 to 700 nm": 17, "700 to 1350 nm": 5.0}, "mean_interband_ε2_from_800_to_2500_nm": 32}, "ground_state": {"method": "r²SCAN", "program": "dft", "energy_above_hull_meV_per_atom": 49, "magnetic_order": "antiferromagnetic"}, "notes_on_the_results": {"notes": ["The free electrons' plasma energy is 1.30 eV (1.5 at 17° from a, 1.2 at 47° from c and 1.2 along b). The plasmon is given for light polarised in the direction in which the crystal conducts best. That polarisation's ε₁ first rises through zero at 0.15 eV, but with an ε₂ of 52 that is too damped to count as a plasmon. The lowest zero that is sharp, or has little loss, is the plasmon at 21.40 eV.", "Up to 8 eV, the mean ε₂ of the transitions between bands has a local peak of 46 at 0.6 eV. For light polarised in the direction in which the crystal conducts best, the ε₂ of the transitions between bands is already over 1 at 0.3 eV, the lowest energy that is looked at, so no onset is given. A clear window, in which it stays under 1 just above the plasmon, is looked for only where the plasmon lies under 5 eV.", "At 633 nm, depending on the polarisation, the reflectance runs from 45 to 54%, a contrast of 9 points.", "The absorption of a small sphere of it in water has no strong, clear peak between 0.5 and 5 eV, but rises to 57 μm² per μm³ by 5 eV. The sphere's plasmon needs ε₁ near −3.5 and a small ε₂.", "From 2.23 eV to 4.94 eV, ε₁ is negative for one polarisation and positive for another, and that is the widest of several such stretches. But to count as hyperbolic it has to be larger in size than ε₂ in both, and no such range is 0.05 eV wide. Within that stretch it comes nearest at 3.56 eV, where ε is −2.7 + 10i along b and 2.2 + 6.9i at 5° from a.", "The remaining notes are on the crystal's structure and ground state.", "The crystal lies 49 meV per atom above another structure of this formula, one built by analogy with a form of NiRh₂S₄, in space group Fd-3m.", "A non-collinear magnetic order, of which none was calculated, is likely to be lower."]}, "run_times": {"this_property": ["r²SCAN single point with independent-particle optics (14 atoms, 336 k-points, 106 empty bands, spin-polarised): 3.4 h on 16 vCPUs (AMD EPYC)."]}}